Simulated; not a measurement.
{"formula": "Sr2MnS2F2", "space_group": "P-4m2", "property": "effective masses", "method": {"name": "r²SCAN without spin–orbit coupling or phonons, as the bare bands' conductivity masses, averaged over each edge's carriers at 300 K", "program": "The DFT code and BoltzTraP2 26.3.1", "known_error": "We have no test on magnets or on bands as narrow as its holes', whose masses depend strongly on the functional, and whose real carriers often hop as small polarons."}, "notes": ["A carrier's mass is the harmonic mean over directions.", "The distance to the next band is the least at one k-point, among the states within 0.1 eV of the edge.", "The moments are held in their order, which a real crystal may have lost at 300 K. Another order, even of nearly the same energy, can halve or double a heavy mass.", "Values are capped at 50 mₑ. A heavier mass is only rough, and the interpolation's noise can make it far too light.", "The remaining notes are on the crystal's structure and ground state.", "r²SCAN can choose the wrong magnetic order, or give one to a crystal that really has none."], "caution": "The crystal's structure or ground state is in some doubt; see the notes after the results.", "structure": {"cell": {"a": 3.922, "c": 8.894}, "sites": [["Sr", "2g", 0, 0.5, 0.3348], ["Mn", "1a", 0, 0, 0], ["S", "2g", 0, 0.5, 0.8374], ["F", "1c", 0.5, 0.5, 0.5], ["F", "1d", 0, 0, 0.5]], "relaxed_in": "r²SCAN", "starting_structure": "a calculated one from the Open Quantum Materials Database"}, "values": {"electron_mass_mₑ": 1.2, "electron_masses_by_direction_mₑ": {"in the ab plane": 0.84, "along c": 7.7}, "electron_density_of_states_mass_mₑ": 1.4, "effective_density_of_conduction_states_at_300_K_per_cm3": 4.2e+19, "distance_to_the_next_conduction_band_of_its_spin_eV": 0.13, "hole_mass_mₑ": 3.8, "hole_masses_by_direction_mₑ": {"in the ab plane": 2.5, "along c": "over 50"}, "hole_density_of_states_mass_mₑ": 6.7, "effective_density_of_valence_states_at_300_K_per_cm3": 4.4e+20, "distance_to_the_next_valence_band_of_its_spin_eV": 0.04}, "ground_state": {"method": "r²SCAN", "program": "dft", "energy_above_hull_meV_per_atom": 22, "magnetic_order": "antiferromagnetic"}, "notes_on_the_results": {"notes": ["Holes: 2.55 mₑ in the ab plane and over 780 along c, with a harmonic mean of 3.81. Their density-of-states mass, with all bands and valleys, is 6.74 mₑ. At the edge's own wavevector, the next band of its spin lies 0.10 eV lower. Among the states within 0.1 eV of the edge, that vertical distance falls to about 0.04 eV.", "The magnetic cell is twice as large as the crystal's primitive cell. That folds the bands, so the next band can be the same one, brought from another wavevector.", "The remaining notes are on the crystal's structure and ground state.", "Without a U, the gap in r²SCAN of a compound with moments on an open d shell can be several times too narrow."]}, "run_times": {"this_property": ["r²SCAN single point with band energies, 5 runs (14 atoms, 147 k-points, spin-polarised): from 14 s (bands at 30 k-points) to 72 s (bands at 320 k-points) on 16 vCPUs (AMD EPYC), summing to 3.5 min.", "r²SCAN single point with band energies (14 atoms, 147 k-points, bands at 1 k-point, spin-polarised): 23 s on 4 vCPUs (AMD EPYC).", "BoltzTraP2, band interpolation and Boltzmann transport (14 atoms, 12 bands, 431 irreducible k-points): 4 s on 4 vCPUs (AMD EPYC).", "Together these used 57 vCPU-minutes."]}}